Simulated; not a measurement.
{"formula": "Ti2PdSn", "space_group": "I4/mmm", "property": "Mössbauer parameters", "of": {"nucleus": "119Sn"}, "method": {"name": "r²SCAN", "program": "dft", "known_error": "In our tests its isomer shifts missed 27 measured ones by 0.12 mm/s on average, and its splittings were typically a quarter off, and too large for tin(II)."}, "notes": ["The parameters are for atoms at rest. Velocities are for the γ ray of 23.87 keV. The splitting has the sign of eQVzz, for the excited level's tabulated quadrupole moment Q of −132 mb (Stone, IAEA, INDC(NDS)-0833, 2021).", "The hyperfine field rests on the calculated magnetic order, leaves out its orbital and dipolar parts, and isn't given as a value. At Sb in Pd₂MnSb it was 15% too large (Phys. Rev. C 13, OSTI 7362589).", "The isomer shift is against CaSnO₃ or SnO₂, from the density at the nucleus by a straight line that is fitted to the measured shifts of 27 sites. How well it ranks similar crystals hasn't been tested.", "Spin–orbit coupling is left out, which can move the gradients at and beside Sn. In our tests it moved some heavy elements' by next to nothing, and Bi's in Bi₂Se₃ by over half.", "The gradients are those of the magnetic state, whose order, uneven filling of the orbitals or slight distortion can give a site a gradient or an asymmetry that the structure's symmetry forbids.", "The remaining notes are on the crystal's structure and ground state.", "r²SCAN can give a metal moments that are too large, or that the real one lacks, and can choose the wrong order."], "values": {"sites": {"Sn": {"isomer_shift_mm_per_s": 1.55, "quadrupole_splitting_mm_per_s": 1.0, "Vzz_1e21_V_per_m2": -12.0, "asymmetry": 0, "Vzz_axis": "along c", "contact_hyperfine_field_T": null}}}, "structure": {"cell": {"a": 4.029, "c": 8.501}, "sites": [["Ti", "4d", 0, 0.5, 0.25], ["Pd", "2a", 0, 0, 0], ["Sn", "2b", 0, 0, 0.5]], "relaxed_in": "r²SCAN", "starting_structure": "a calculated one from the Alexandria database"}, "ground_state": {"method": "r²SCAN", "program": "dft", "energy_above_hull_meV_per_atom": 5, "magnetic_order": "ferromagnetic"}, "notes_on_the_results": {"notes": ["At Sn the calculation gives a contact hyperfine field of −24.1 T, counted as positive along the crystal's net spin moment.", "By Löwdin's projections, Sn's valence shell holds 1.38 s and 3.25 p electrons, of which the p orbital along the axis of Vzz holds 1.18 electrons, and the two across it 1.03 each on average. These counts move charge from anions to cations, so they compare only between sites with like neighbours, and to about 0.03 electron. In our tests an imbalance of under 0.2 electron followed the gradient poorly. In a few test crystals an s electron was worth about +3.6 mm/s of shift, and a p electron −0.4."]}, "run_times": {"this_property": ["r²SCAN single point with electric field gradients, 2 runs (4 atoms, spin-polarised): 38 s (6,400 k-points) and 72 s (16,000 k-points) on 16 vCPUs (AMD EPYC).", "r²SCAN single point (4 atoms, 3,456 k-points, spin-polarised): 90 s on 4 vCPUs (AMD EPYC).", "Together these used 35 vCPU-minutes."]}}